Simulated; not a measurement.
{"formula": "Ba3Fe2PtO9", "space_group": "P-3m1", "property": "band gap", "method": {"name": "HSE06, without phonons or spin–orbit coupling", "program": "dft", "known_error": "In our tests HSE06 left no gap in two magnets that are measured to have one of about 1 eV or more."}, "notes": ["The calculation keeps the crystal's symmetry, so it could miss a gap that needs orbitals or charges to order, or atoms to pair.", "Spin–orbit coupling, which is left out, can open a gap in a partly filled 4d or 5d shell.", "The remaining notes are on the crystal's structure and ground state.", "A non-collinear magnetic order, of which none was calculated, may be lower.", "The magnetic orders were compared without spin–orbit coupling, which is strong on Pt, and can change which is lowest.", "r²SCAN+U can choose the wrong magnetic order, or give one to a crystal that really has none."], "caution": "The crystal's structure or ground state is in some doubt; see the notes after the results.", "structure": {"cell": {"a": 5.698, "c": 7.019}, "sites": [["Ba", "1a", 0, 0, 0], ["Ba", "2d", "1/3", "2/3", 0.3336], ["Fe", "2d", "1/3", "2/3", 0.8547], ["Pt", "1b", 0, 0, 0.5], ["O", "3e", 0.5, 0, 0], ["O", "6i", 0.1632, 0.8368, 0.6623]], "relaxed_in": "r²SCAN+U (U = 2.5 eV on Fe)", "starting_structure": "a calculated one from the Alexandria database"}, "values": {"band_gap_eV": 0.0, "sizes_of_the_largest_moments_within_atomic_spheres_μB": {"Fe": 3.87, "Pt": 0.66, "O": 0.23}}, "ground_state": {"method": "r²SCAN+U", "program": "dft", "energy_above_hull_meV_per_atom": 21, "band_gap_eV": 0.0, "band_gap_with_spin_orbit_eV": 0.0, "magnetic_order": "antiferromagnetic"}, "notes_on_the_results": {"notes": ["The remaining notes are on the crystal's structure and ground state.", "Another structure of this formula, one built by analogy with a form of Ba₃Fe₂TiO₉, in space group P6_3mc, lies 20 meV per atom below the crystal.", "Against the structure on which the magnetic orders were first compared, the lowest one's relaxation shifts atoms by up to 0.09 Å.", "The ground state's Fermi level lies about 0.3 eV below a gap of about 1.9 eV, with 4 holes between them for every 30 atoms.", "The crystal comes out as a metal with its U, which suits insulators: a U favours moments, and an order of charges or orbitals that would open a gap can be missed."]}, "run_times": {"this_property": ["HSE06 single point with band energies, 2 runs (30 atoms, 50 k-points, bands at 10 k-points, spin-polarised): 94 s to 1.9 min each on 32 vCPUs (AMD EPYC).", "PBEsol+U single point, 4 runs (30 atoms, 9 k-points, spin-polarised): 10 to 14 s each on 4 vCPUs (AMD EPYC), summing to 48 s.", "PBEsol+U search for the lowest filling of the orbitals (30 atoms, 9 k-points, spin-polarised, light settings): 27 s on 4 vCPUs (AMD EPYC).", "Together these used 1.9 vCPU-hours."]}}